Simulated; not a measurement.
{"formula": "Pd5Sn2", "space_group": "Cccm", "property": "plasma frequency and Fermi velocity", "method": {"name": "r²SCAN", "program": "The DFT code and BoltzTraP2 26.3.1", "known_error": "In our tests on 28 metals, its plasma frequencies missed the measured ones by 13% in the median and were mostly too high, most of all in the magnets Fe and FeSn, at 1.7 and 2.6 times the measured."}, "notes": ["BoltzTraP2 interpolated the bands from 1022 irreducible k-points. The sums over the Fermi surface are at 300 K, without spin–orbit coupling. The plasma frequency is Drude's, unscreened. All electrons are taken to have one mean free path λ, which isn't calculated. Correlations that make electrons heavier are left out."], "structure": {"cell": {"a": 6.537, "b": 12.68, "c": 5.676}, "sites": [["Pd", "4a", 0, 0, 0.25], ["Pd", "8h", 0, 0.2283, 0.25], ["Pd", "8l", 0.1897, 0.3914, 0], ["Sn", "8l", 0.2179, 0.6109, 0]], "relaxed_in": "r²SCAN", "starting_structure": "a calculated one from the Alexandria database"}, "values": {"plasma_frequency_eV": 3.84, "rms_fermi_velocity_1e5_m_per_s": 5.03, "resistivity_times_mean_free_path_1e-16_ohm_m2": 17.9, "lowest_plasma_frequency_eV": 3.42, "highest_plasma_frequency_eV": 4.4, "resistivity_times_mean_free_path_along_best_axis_1e-16_ohm_m2": 14.2, "resistivity_times_mean_free_path_along_worst_axis_1e-16_ohm_m2": 21.5}, "ground_state": {"method": "r²SCAN", "program": "dft", "energy_above_hull_meV_per_atom": 43, "magnetic_order": "none"}, "notes_on_the_results": {"notes": ["The plasma frequency is 4.40 eV along a, 3.63 along c and 3.42 along b, with a root mean square of 3.84. On their own k-mesh, these sums have 0.37 states per eV and atom at the Fermi level.", "The resistivity times λ is 14.2 × 10⁻¹⁶ Ω m² along a, 19.6 along c and 21.5 along b, with a harmonic mean of 17.9.", "The remaining notes are on the crystal's structure and ground state.", "Another structure of this formula, one from Alexandria in space group Ibam, lies 26 meV per atom below the crystal."]}, "run_times": {"this_property": ["r²SCAN single point with band energies, 8 runs (14 atoms, 200 k-points): from 25 s (bands at 68 k-points) to 66 s (bands at 320 k-points) on 16 vCPUs (Intel Xeon), summing to 5.8 min.", "BoltzTraP2, band interpolation and Boltzmann transport, 4 runs (14 atoms, 8 bands): from 4 s (68 irreducible k-points) to 8 s (1,022 irreducible k-points) on 4 vCPUs (AMD EPYC), summing to 21 s.", "Together these used 94 vCPU-minutes."]}}